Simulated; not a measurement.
{"formula": "Hf2TiNiIr2Al3", "space_group": "Amm2", "property": "optical response and colour of a metal", "method": {"name": "r²SCAN", "program": "dft", "known_error": "In our tests on 21 metals, its reflectance near 633 nm missed the measured one by 4 percentage points in the median, but by 19 to 28 in copper, TiN and AuAl₂, and in an earlier test by 38 in VN."}, "notes": ["The spectrum is that of independent particles, without local fields or spin–orbit coupling. The free electrons' damping isn't calculated, but taken as 0.1 eV. The transitions between bands are smeared by 0.1 eV, and their lifetimes, which would smooth peaks and dips, are left out.", "A reflectance is a flat surface's at normal incidence, and the colour is that of its mirror reflection in daylight. They and ε are means over polarisations. The film is free-standing and has that mean ε, and the sunlight is AM1.5G. The sphere is far smaller than the wavelength, and a value for a range is a mean over photon energy.", "The lowest plasmon is taken as the first energy at which ε₁ rises through zero with an ε₂ under 2, or under 5 if that zero is sharp. The strongest peak of energy loss can lie far higher. Over 8 eV ε₁ often grazes zero, so the plasmon can be many eV wide, and another zero could have counted. Its energy hasn't been tested against measurement."], "values": {"unscreened_plasma_energy_of_free_electrons_eV": 1.63, "least_unscreened_plasma_energy_over_polarisations_eV": 0.75, "polarisation_of_plasmon_and_onset": "along a", "lowest_plasmon_eV": 18.19, "interband_onset_eV": null, "reflectance_percent": {"450 nm": 50, "550 nm": 52, "633 nm": 56, "650 nm": 57}, "permittivity_at_633_nm": {"ε1": 2.8, "ε2": 25}, "interband_ε2": {"0.5 eV": 17, "0.75 eV": 20, "1 eV": 32, "1.25 eV": 55, "1.5 eV": 35, "2 eV": 24, "3 eV": 17, "5 eV": 10}, "colour_CIELAB": {"L*": 78, "a*": 2, "b*": 2, "C*": 3}, "sunlight_absorbed_by_an_opaque_piece_percent": 43, "daylight_through_a_10_nm_film_percent": 20, "width_of_hyperbolic_range_eV": 0.0, "absorption_of_a_small_sphere_in_water_um2_per_um3": {"400 to 700 nm": 12, "700 to 1350 nm": 3.0}, "mean_interband_ε2_from_800_to_2500_nm": 33}, "structure": {"cell": {"a": 3.164, "b": 12.467, "c": 7.242}, "sites": [["Hf", "4d", 0, 0.1976, 0], ["Ti", "2a", 0, 0, 0.4101], ["Ni", "2a", 0, 0, 0.8054], ["Ir", "4e", 0.5, 0.1623, 0.3062], ["Al", "2b", 0.5, 0, 0.0653], ["Al", "4e", 0.5, 0.1251, 0.6711]], "relaxed_in": "r²SCAN", "starting_structure": "a calculated one from the Open Quantum Materials Database"}, "ground_state": {"method": "r²SCAN", "program": "dft", "energy_above_hull_meV_per_atom": 21, "magnetic_order": "none"}, "notes_on_the_results": {"notes": ["The free electrons' plasma energy is 1.63 eV (2.5 along a, 1.0 along b and 0.7 along c). The plasmon is given for light polarised along a, where the crystal conducts best. That polarisation's ε₁ first rises through zero at 0.36 eV, but with an ε₂ of 47 that is too damped to count as a plasmon. The lowest zero that is sharp, or has little loss, is the plasmon at 18.19 eV.", "Up to 8 eV, the mean ε₂ of the transitions between bands has a local peak of 55 at 1.2 eV. For light polarised along a, the ε₂ of the transitions between bands is already over 1 at 0.3 eV, the lowest energy that is looked at, so no onset is given. A clear window, in which it stays under 1 just above the plasmon, is looked for only where the plasmon lies under 5 eV.", "At 633 nm, by axis, ε is −2.5 + 22i along a, 2.8 + 26i along b and 7.9 + 27i along c. Depending on the polarisation, it reflects 57% along a, 56% along b and 55% along c, a contrast of 2 points.", "The absorption of a small sphere of it in water has no strong, clear peak between 0.5 and 5 eV, but rises to 51 μm² per μm³ by 5 eV. The sphere's plasmon needs ε₁ near −3.5 and a small ε₂.", "From 3.92 eV to 4.65 eV, ε₁ is negative for one polarisation and positive for another, and that is the widest of several such stretches. But to count as hyperbolic it has to be larger in size than ε₂ in both, and no such range is 0.05 eV wide. Within that stretch it comes nearest at 4.48 eV, where ε is −2.1 + 12i along a, −2.8 + 13i along b and 2.0 + 12i along c."]}, "run_times": {"this_property": ["r²SCAN single point with independent-particle optics (9 atoms, 420 k-points, 210-point k-mesh for the optics, 137 bands, k·p interpolation between the k-points): 2.6 min on 4 vCPUs (AMD EPYC)."]}}